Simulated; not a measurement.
{"formula": "Sc4CoGe8", "space_group": "Pmm2", "property": "plasma frequency and Fermi velocity", "method": {"name": "r²SCAN", "program": "The DFT code and BoltzTraP2 26.3.1", "known_error": "In our tests on 28 metals, its plasma frequencies missed the measured ones by 13% in the median and were mostly too high, most of all in the magnets Fe and FeSn, at 1.7 and 2.6 times the measured."}, "notes": ["BoltzTraP2 interpolated the bands from 1056 irreducible k-points. The sums over the Fermi surface are at 300 K, without spin–orbit coupling. The plasma frequency is Drude's, unscreened. All electrons are taken to have one mean free path λ, which isn't calculated. Correlations that make electrons heavier are left out.", "The remaining notes are on the crystal's structure and ground state.", "r²SCAN puts the magnetic metals Cr, Fe and Co too low in energy beside many of their compounds, so one that has been made can seem unstable, most of all where that element is among its competing phases."], "structure": {"cell": {"a": 3.853, "b": 3.924, "c": 15.252}, "sites": [["Sc", "1a", 0, 0, 0], ["Sc", "1b", 0, 0.5, 0.4931], ["Sc", "1c", 0.5, 0, 0.2043], ["Sc", "1d", 0.5, 0.5, 0.7043], ["Co", "1a", 0, 0, 0.7886], ["Ge", "1a", 0, 0, 0.3495], ["Ge", "1a", 0, 0, 0.642], ["Ge", "1b", 0, 0.5, 0.1592], ["Ge", "1b", 0, 0.5, 0.8638], ["Ge", "1c", 0.5, 0, 0.5349], ["Ge", "1c", 0.5, 0, 0.8654], ["Ge", "1d", 0.5, 0.5, 0.0488], ["Ge", "1d", 0.5, 0.5, 0.3468]], "relaxed_in": "r²SCAN", "starting_structure": "a calculated one from the Alexandria database"}, "values": {"plasma_frequency_eV": 3.74, "rms_fermi_velocity_1e5_m_per_s": 4.74, "resistivity_times_mean_free_path_1e-16_ohm_m2": 17.7, "lowest_plasma_frequency_eV": 2.18, "highest_plasma_frequency_eV": 4.57, "resistivity_times_mean_free_path_along_best_axis_1e-16_ohm_m2": 11.9, "resistivity_times_mean_free_path_along_worst_axis_1e-16_ohm_m2": 44.7}, "ground_state": {"method": "r²SCAN", "program": "dft", "energy_above_hull_meV_per_atom": 39, "magnetic_order": "none"}, "notes_on_the_results": {"notes": ["The plasma frequency is 4.57 eV along a, 4.04 along b and 2.18 along c, with a root mean square of 3.74. On their own k-mesh, these sums have 0.42 states per eV and atom at the Fermi level.", "The resistivity times λ is 11.9 × 10⁻¹⁶ Ω m² along a, 15.9 along b and 44.7 along c, with a harmonic mean of 17.7."]}, "run_times": {"this_property": ["r²SCAN single point with band energies, 7 runs (13 atoms, 196 k-points): from 19 s (bands at 75 k-points) to 74 s (bands at 1,056 k-points) on 16 vCPUs (AMD EPYC), summing to 4.9 min.", "BoltzTraP2, band interpolation and Boltzmann transport, 4 runs (13 atoms): from 3 s (7 bands, 75 irreducible k-points) to 7 s (8 bands, 1,056 irreducible k-points) on 4 vCPUs (AMD EPYC), summing to 18 s.", "Together these used 79 vCPU-minutes."]}}